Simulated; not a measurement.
{"formula": "Y2MgCo2", "space_group": "Cmmm", "property": "magnetocrystalline anisotropy and orbital moments", "method": {"name": "r²SCAN with spin–orbit coupling, in the projected form, by second variation, summed by tetrahedra", "program": "dft", "known_error": "On 20 ferromagnetic metals in our tests, given their measured structures and orders, it had the measured easy direction for 16 and the anisotropy constant within a factor of two for 10, but another order can reverse its sign. r²SCAN has no unique form for spins that can tilt. On 60 random magnets with small cells, in the DFT code but with smearing, older PAW data and coarser k-meshes, the spin–orbit part in its multicollinear form, which we trust less, differed from the projected form's by a median of 21%, and had the other sign for 6. In the projected form, second variation came within 10% of self-consistent runs for 56 of the 58 of those that had both."}, "notes": ["The anisotropy is for 0 K, and includes the dipolar energy. We haven't tested the orbital moments against measurements.", "The remaining notes are on the crystal's structure and ground state.", "r²SCAN puts the magnetic metals Cr, Fe and Co too low in energy beside many of their compounds, so one that has been made can seem unstable, most of all where that element is among its competing phases.", "r²SCAN can give a metal moments that are too large, or that the real one lacks, and can choose the wrong order."], "structure": {"cell": {"a": 3.845, "b": 14.273, "c": 3.96}, "sites": [["Y", "4i", 0, 0.1408, 0], ["Mg", "2c", 0.5, 0, 0.5], ["Co", "4j", 0, 0.2889, 0.5]], "relaxed_in": "r²SCAN", "starting_structure": "a guess, made by putting other elements into another crystal's structure, and relaxing or resizing it with learned potentials"}, "values": {"anisotropy_constant_MJ_per_m3": 0.12, "anisotropy_energy_meV_per_magnetic_atom": 0.04, "easy_axis": "a", "hard_axis": "b", "direction_is_clear_of_the_k_point_error": true, "orbital_moments_μB": {"spins along a": {"Mg": -0.002, "Co": 0.065}, "spins along c": {"Mg": -0.001, "Co": 0.064}}}, "ground_state": {"method": "r²SCAN", "program": "dft", "energy_above_hull_meV_per_atom": 4, "magnetic_order": "antiferromagnetic"}, "notes_on_the_results": {"notes": ["In the calculated order, spins are parallel out to 3.84 Å, and opposed in all of the Co–Co pairs at 3.96 Å and in all at 4.54 Å. The real crystal's pattern can be another.", "Spin–orbit coupling is added to the collinear state by second variation. In r²SCAN the spin moments within atomic spheres are Mg ±0.06, Co ±1.54 μB.", "The easiest direction is a. Spins along c cost 0.0397 meV per magnetic atom more, and along b, the hardest, 0.1708. The barrier between the first two is K = 0.117 MJ/m³, to within about 0.009 from the k-points and how they are summed.", "In meV per magnetic atom, the energy along c less that along a is made of +0.0128 from spin–orbit coupling in second variation with smearing, −0.0038 from removing the smearing and +0.0307 from the dipolar fields between the atoms (without a sample's shape). Half the change in each element's spin–orbit energy is Y −0.0013, Mg +0.0008, Co +0.0122. That splits what two elements cause together equally between them, and would add up to the first part if second order were exact.", "Orbital moments are means over a site's atoms, projected on orthogonalised (Löwdin) atomic orbitals, in second variation, and positive where parallel to the atom's spin.", "The dipolar part is summed over the spin density of the run without spin–orbit coupling. It leaves out each atom's field on itself, taking an atom to be all the points that lie nearest to it. With touching spheres as the atoms, it would be +0.0341 meV per magnetic atom, in place of +0.0307.", "In its projected form, r²SCAN sees the spin density only along the direction that is being tested, so a tilt of the spins away from that direction has no exchange field.", "The finest k-mesh has 1,920 points. The directions' energies are summed on it by tetrahedra, which have no smearing but converge more slowly with the k-mesh. The density, the spin and orbital moments and the elements' shares have a Gaussian smearing of 0.1 eV. The PAW data and the cutoff, of 561 eV, are the defaults of the DFT code."]}, "run_times": {"this_property": ["r²SCAN single point (10 atoms, 240 k-points, spin-polarised): 2.0 min on 4 vCPUs (Intel Xeon).", "NumPy and SciPy, dipolar sum over the spin density: 20 s on 4 vCPUs (Intel Xeon).", "r²SCAN single point with force-theorem magnetic anisotropy, continued from the converged state (10 atoms, 240 k-points, 1,920-point k-mesh for the non-self-consistent bands, spin-polarised): 16 min on 4 vCPUs (Intel Xeon).", "Together these used 75 vCPU-minutes."]}}